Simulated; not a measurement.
{"material": "Au(111) on Ti-ended PbTiO₃(100) (tetragonal perovskite structure)", "family": "metal films on oxides and halides", "design": {"metal": "Au(111)", "substrate": "PbTiO3(100):Ti"}, "interface": "Au(111) on Ti-ended PbTiO₃(100) (tetragonal perovskite structure)", "metal_structure": "fcc", "model": "A clean film on a clean face, at 0 K. It is strained to a common cell with at least six of its atoms to a layer, and never to a smaller one or a multiple of that, even where the two lattices match, so it usually meets the face at many different sites. The work of adhesion is the work to part them, or twice the metal's surface energy if that is less. The contact angle follows from it by the Young–Dupré equation.", "method": "r²SCAN+rVV10 with PAW at 450 eV, in the DFT code. The learned potential PET-MAD searched for the face's reconstruction and the film's placing, and DFT relaxed the lowest that it found, with the ceramic's lower half held and the film's outer layers rigid. There is no dipole correction. Each material's crystal and surface energy, and an insulator's band edges, were calculated once beforehand, and aren't among this design's timed runs.", "check_against_measurements": {"summary": "The work of adhesion was compared with published wetting, mostly read at second hand (Harding 1970, Ogino 1973, Li 1992, Gladkikh 2015, and others). Nearly all is of liquid drops, whose works were divided by 0.78, the median ratio of the liquids' measured tensions to the calculated surface energies. On 46 pairs, changes were 0.73 J/m² off, against 0.84 for predicting none, but changes of substrate alone were no better than predicting none, and Fe, Co and Ni on silica came out about 1 J/m² too low. So the least change is supported only for a change of metal. A single contact angle, fitted to all pairs, does better, at 0.60. Pairs that reacted in the laboratory were left out, though some are allowed here, such as Ti on MgO. The angle was not scored, and the height and the barrier are unchecked. Three pairs that were found later, on Y₂O₃ and BaTiO₃, were missed by 0.4 to 0.6 J/m², and leave those figures nearly as they are. Only 16 of the listed crystals were compared, so the rest are unchecked, as are films of Sb, Bi and compounds.", "properties": {"work of adhesion": {"bar": "missed, with an error in a change of 0.73 J/m² where at most 0.45 was allowed, and 73% of signs right where 80% were needed", "least_change_taken_as_resolved": "0.8 J/m²"}}, "failed": {"a work of adhesion's change between two substrates": "an error in a change of 0.68 J/m², against a bar of 0.45 and 0.60 for predicting no change"}}, "warnings": ["This face's ending names its highest atoms, or an ionic crystal's highest cation, which needn't make up its whole outer plane.", "There is no Hubbard U, and no spin unless the metal is a magnet, so electrons that pass to the oxide's cations are poorly described.", "There is no spin–orbit coupling, which weakens the bonds of metallic bismuth, and lowers the conduction edge of a compound of lead or bismuth."], "work_of_adhesion_J_per_m2": 0.81, "work_to_part_J_per_m2": 0.81, "work_to_part_before_sides_relax_J_per_m2": 0.86, "work_to_part_by_PET_MAD_J_per_m2": 0.28, "given_back_as_sides_relax_J_per_m2": {"film": 0.01, "ceramic": 0.04}, "contact_angle_degrees": 110, "metal_surface_energy_J_per_m2": 1.22, "ceramic_surface_energy_mean_of_both_faces_J_per_m2": 1.07, "first_layer_above_highest_ceramic_atom_angstrom": 2.53, "first_layer_to_nearest_ceramic_atom": {"Au–Ti": {"least_angstrom": 2.87, "mean_angstrom": 3.19, "film_atoms": 9, "film_atoms_near_the_least": 6, "near_means_within_angstrom": 0.35}, "Au–O": {"least_angstrom": 2.51, "mean_angstrom": 2.89, "film_atoms": 9, "film_atoms_near_the_least": 4, "near_means_within_angstrom": 0.35}, "Au–Pb": {"least_angstrom": 4.5, "mean_angstrom": 4.76, "film_atoms": 9, "film_atoms_near_the_least": 6, "near_means_within_angstrom": 0.35}}, "in_the_top_angstrom_of_a_cell_of_the_bare_face": "2 O and 1 Ti", "area_angstrom2": 65.3, "film_principal_strains": [0.0287, -0.0308], "angle_as_laid_between_film_shortest_in_plane_bond_and_face_shortest_repeat_degrees": 28.5, "k_mesh": [4, 3, 1], "electron_barrier_with_HSE06_edges_eV": 1.53, "ceramic_HSE06_gap_on_its_mesh_eV": 2.93, "barrier_range_over_the_middle_atoms_eV": 0.24, "barrier_definition": "The bulk's HSE06 conduction edge, lined up on the electrostatic potential at the slab's middle atoms, less the slab's r²SCAN+rVV10 Fermi level. The range is the span of those atoms' line-ups. That span is between single sites of a thin, relaxed slab, and isn't the mean's error. In 173 test designs the innermost atoms alone moved the mean by at most about 0.25 eV.", "bulk_HSE06_and_r2SCAN_edges_seconds_on_16_CPUs": 9, "crystals": ["PbTiO₃ is indexed in P4mm, with a = 3.874 Å, c = 4.215 Å, as DFT relaxed it. It started from the Crystallography Open Database's entry 2107521, which PET-MAD relaxed first."], "structure_relaxed_by_PET_MAD": {"cell_angstrom": [[0.0, 8.43, 0.0], [-7.749, -4.215, 0.0], [0.0, 0.0, 30.73]], "elements": ["Ti", "Ti", "Ti", "Ti", "O", "O", "O", "O", "O", "O", "O", "O", "Pb", "Pb", "Pb", "Pb", "O", "O", "O", "O", "Ti", "Ti", "Ti", "Ti", "O", "O", "O", "O", "O", "O", "O", "O", "Pb", "Pb", "Pb", "Pb", "O", "O", "O", "O", "Ti", "Ti", "Ti", "Ti", "O", "O", "O", "O", "O", "O", "O", "O", "Pb", "Pb", "Pb", "Pb", "O", "O", "O", "O", "Au", "Au", "Au", "Au", "Au", "Au", "Au", "Au", "Au", "Au", "Au", "Au", "Au", "Au", "Au", "Au", "Au", "Au", "Au", "Au", "Au", "Au", "Au", "Au", "Au", "Au", "Au", "Au", "Au", "Au", "Au", "Au", "Au", "Au", "Au", "Au"], "positions_angstrom": [[-1.942, 6.45, 15.081], [-1.934, 2.264, 15.071], [-5.805, 2.264, 15.076], [-5.8, -1.979, 15.081], [-1.937, 4.697, 15.045], [-1.928, 0.507, 15.091], [-5.818, 0.508, 15.097], [-5.812, 4.698, 15.045], [-3.873, -1.644, 15.222], [-3.872, 2.576, 15.245], [-0.001, 6.786, 15.152], [0.004, 2.574, 15.15], [-3.868, 0.037, 13.35], [-3.87, 4.25, 13.307], [-0.009, 0.045, 13.377], [0.022, 4.262, 13.376], [-1.958, 6.806, 13.233], [-1.968, 2.569, 13.227], [-5.781, 2.568, 13.229], [-5.791, -1.621, 13.233], [-1.935, 6.479, 11.258], [-1.932, 2.257, 11.252], [-5.814, 2.257, 11.253], [-5.811, -1.951, 11.258], [-1.945, 4.722, 11.266], [-1.94, 0.5, 11.253], [-5.809, 0.5, 11.253], [-5.804, 4.722, 11.267], [-3.874, -1.579, 11.26], [-3.874, 2.635, 11.251], [0.003, 6.839, 11.267], [-0.001, 2.625, 11.267], [-3.874, -0.023, 9.332], [-3.874, 4.192, 9.332], [0.0, 8.407, 9.332], [0.0, 4.192, 9.332], [-1.937, 6.824, 9.332], [-1.937, 2.609, 9.332], [-5.812, 2.609, 9.332], [-5.812, -1.606, 9.332], [-1.937, 6.447, 7.343], [-1.937, 2.232, 7.343], [-5.812, 2.232, 7.343], [-5.812, -1.983, 7.343], [-1.935, 4.669, 7.339], [-1.935, 0.454, 7.339], [-5.81, 0.454, 7.339], [-5.81, 4.669, 7.339], [-3.874, -1.585, 7.377], [-3.874, 2.63, 7.377], [-7.748, 2.63, 7.377], [-7.748, -1.585, 7.377], [-3.878, -0.216, 5.5], [-3.878, 3.999, 5.5], [-0.003, 8.214, 5.5], [-0.003, 3.999, 5.5], [-1.937, 6.834, 5.501], [-1.937, 2.619, 5.501], [-5.811, 2.619, 5.501], [-5.811, -1.596, 5.501], [-9.016, 2.154, 17.999], [-3.83, 4.969, 18.036], [-9.013, 7.76, 17.993], [-6.418, 3.548, 17.988], [-3.842, 10.591, 17.993], [-9.006, 4.961, 18.018], [-6.43, 9.17, 18.012], [-3.833, 7.772, 18.016], [-6.404, 6.366, 18.007], [-9.883, 3.55, 20.451], [-4.724, 6.364, 20.461], [-9.877, 0.741, 20.452], [-7.304, 4.955, 20.438], [-4.723, 3.55, 20.444], [-9.89, 6.364, 20.434], [-7.303, 2.146, 20.436], [-4.715, 9.174, 20.426], [-7.307, 7.765, 20.446], [-3.018, 9.161, 22.863], [-5.601, 7.756, 22.863], [-3.018, 6.351, 22.863], [-8.184, 6.351, 22.863], [-5.601, 4.946, 22.863], [-3.018, 3.541, 22.863], [-8.184, 3.541, 22.863], [-5.601, 2.136, 22.863], [-8.184, 0.731, 22.863], [-9.045, 2.136, 25.23], [-3.879, 4.946, 25.23], [-9.045, 7.756, 25.23], [-6.462, 3.541, 25.23], [-3.879, 10.566, 25.23], [-9.045, 4.946, 25.23], [-6.462, 9.161, 25.23], [-3.879, 7.756, 25.23], [-6.462, 6.351, 25.23]]}, "structure_relaxed_by_DFT": {"cell_angstrom": [[0.0, 8.43, 0.0], [-7.749, -4.215, 0.0], [0.0, 0.0, 30.73]], "elements": ["Ti", "Ti", "Ti", "Ti", "O", "O", "O", "O", "O", "O", "O", "O", "Pb", "Pb", "Pb", "Pb", "O", "O", "O", "O", "Ti", "Ti", "Ti", "Ti", "O", "O", "O", "O", "O", "O", "O", "O", "Pb", "Pb", "Pb", "Pb", "O", "O", "O", "O", "Ti", "Ti", "Ti", "Ti", "O", "O", "O", "O", "O", "O", "O", "O", "Pb", "Pb", "Pb", "Pb", "O", "O", "O", "O", "Au", "Au", "Au", "Au", "Au", "Au", "Au", "Au", "Au", "Au", "Au", "Au", "Au", "Au", "Au", "Au", "Au", "Au", "Au", "Au", "Au", "Au", "Au", "Au", "Au", "Au", "Au", "Au", "Au", "Au", "Au", "Au", "Au", "Au", "Au", "Au"], "positions_angstrom": [[-1.948, 6.473, 15.032], [-1.932, 2.276, 15.038], [-5.815, 2.282, 15.043], [-5.801, -1.958, 15.037], [-1.948, 4.717, 15.014], [-1.894, 0.517, 15.085], [-5.847, 0.522, 15.106], [-5.8, 4.716, 15.017], [-3.871, -1.594, 15.225], [-3.869, 2.553, 15.237], [-0.009, 6.797, 15.091], [0.009, 2.587, 15.094], [-3.874, 0.055, 13.285], [-3.873, 4.263, 13.239], [-0.006, 0.06, 13.332], [0.006, 4.276, 13.338], [-1.983, 6.84, 13.207], [-1.982, 2.585, 13.208], [-5.761, 2.578, 13.212], [-5.764, -1.588, 13.211], [-1.936, 6.483, 11.232], [-1.933, 2.257, 11.23], [-5.814, 2.255, 11.23], [-5.812, -1.946, 11.233], [-1.95, 4.718, 11.271], [-1.944, 0.494, 11.254], [-5.803, 0.493, 11.252], [-5.797, 4.719, 11.273], [-3.874, -1.583, 11.253], [-3.874, 2.625, 11.246], [0.002, 6.829, 11.277], [-0.001, 2.615, 11.277], [-3.874, -0.023, 9.332], [-3.874, 4.192, 9.332], [0.0, 8.407, 9.332], [0.0, 4.192, 9.332], [-1.937, 6.824, 9.332], [-1.937, 2.609, 9.332], [-5.812, 2.609, 9.332], [-5.812, -1.606, 9.332], [-1.937, 6.447, 7.343], [-1.937, 2.232, 7.343], [-5.812, 2.232, 7.343], [-5.812, -1.983, 7.343], [-1.935, 4.669, 7.339], [-1.935, 0.454, 7.339], [-5.81, 0.454, 7.339], [-5.81, 4.669, 7.339], [-3.874, -1.585, 7.377], [-3.874, 2.63, 7.377], [-7.748, 2.63, 7.377], [-7.748, -1.585, 7.377], [-3.878, -0.216, 5.5], [-3.878, 3.999, 5.5], [-0.003, 8.214, 5.5], [-0.003, 3.999, 5.5], [-1.937, 6.834, 5.501], [-1.937, 2.619, 5.501], [-5.811, 2.619, 5.501], [-5.811, -1.596, 5.501], [-8.932, 2.117, 17.821], [-3.773, 4.932, 17.796], [-8.948, 7.736, 17.754], [-6.359, 3.527, 17.778], [-3.778, 10.561, 17.706], [-8.955, 4.921, 17.744], [-6.364, 9.133, 17.742], [-3.778, 7.722, 17.714], [-6.371, 6.329, 17.848], [-9.895, 3.547, 20.144], [-4.706, 6.356, 20.172], [-9.876, 0.727, 20.166], [-7.326, 4.939, 20.166], [-4.71, 3.542, 20.154], [-9.898, 6.351, 20.124], [-7.276, 2.132, 20.164], [-4.695, 9.161, 20.105], [-7.302, 7.77, 20.165], [-3.061, 9.177, 22.505], [-5.644, 7.772, 22.505], [-3.061, 6.367, 22.505], [-8.227, 6.367, 22.505], [-5.644, 4.962, 22.505], [-3.061, 3.557, 22.505], [-8.227, 3.557, 22.505], [-5.644, 2.152, 22.505], [-8.227, 0.747, 22.505], [-9.088, 2.152, 24.873], [-3.922, 4.962, 24.873], [-9.088, 7.772, 24.873], [-6.505, 3.557, 24.873], [-3.922, 10.582, 24.873], [-9.088, 4.962, 24.873], [-6.505, 9.177, 24.873], [-3.922, 7.772, 24.873], [-6.505, 6.367, 24.873]]}, "run_times": ["search of a film's placings with PET-MAD (96 atoms): 43 s on 16 vCPUs (Intel Xeon).", "r²SCAN+rVV10 relaxation of a slab, 5 runs (36 to 96 atoms): 72 to 1,012 s each on 16 vCPUs (AMD EPYC, Intel Xeon).", "r²SCAN+rVV10 levels of a slab (96 atoms): 94 s on 16 vCPUs (AMD EPYC)."]}